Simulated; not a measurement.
{"formula": "Sc2ZrPt9", "space_group": "P4/mmm", "property": "optical response and colour of a metal", "method": {"name": "r²SCAN", "program": "dft", "known_error": "In our tests on 21 metals, its reflectance near 633 nm missed the measured one by 4 percentage points in the median, but by 19 to 28 in copper, TiN and AuAl₂, and in an earlier test by 38 in VN."}, "notes": ["The spectrum is that of independent particles, without local fields or spin–orbit coupling. The free electrons' damping isn't calculated, but taken as 0.1 eV. The transitions between bands are smeared by 0.1 eV, and their lifetimes, which would smooth peaks and dips, are left out.", "A reflectance is a flat surface's at normal incidence, and the colour is that of its mirror reflection in daylight. They and ε are means over polarisations. The film is free-standing and has that mean ε, and the sunlight is AM1.5G. The sphere is far smaller than the wavelength, and a value for a range is a mean over photon energy.", "The lowest plasmon is taken as the first energy at which ε₁ rises through zero with an ε₂ under 2, or under 5 if that zero is sharp. The strongest peak of energy loss can lie far higher. Over 8 eV ε₁ often grazes zero, so the plasmon can be many eV wide, and another zero could have counted. Its energy hasn't been tested against measurement."], "values": {"unscreened_plasma_energy_of_free_electrons_eV": 4.12, "least_unscreened_plasma_energy_over_polarisations_eV": 4.05, "polarisation_of_plasmon_and_onset": "none, as they are those of the mean ε", "lowest_plasmon_eV": 12.39, "interband_onset_eV": null, "reflectance_percent": {"450 nm": 62, "550 nm": 58, "633 nm": 58, "650 nm": 57}, "permittivity_at_633_nm": {"ε1": 21, "ε2": 35}, "interband_ε2": {"0.5 eV": 12, "0.75 eV": 24, "1 eV": 17, "1.25 eV": 18, "1.5 eV": 21, "2 eV": 36, "3 eV": 31, "5 eV": 9.1}, "colour_CIELAB": {"L*": 81, "a*": 1, "b*": -3, "C*": 4}, "sunlight_absorbed_by_an_opaque_piece_percent": 44, "daylight_through_a_10_nm_film_percent": 11, "width_of_hyperbolic_range_eV": 0.0, "absorption_of_a_small_sphere_in_water_um2_per_um3": {"400 to 700 nm": 6.8, "700 to 1350 nm": 3.1}, "mean_interband_ε2_from_800_to_2500_nm": 19}, "structure": {"cell": {"a": 3.994, "c": 11.97}, "sites": [["Sc", "2g", 0, 0, 0.3363], ["Zr", "1a", 0, 0, 0], ["Pt", "1c", 0.5, 0.5, 0], ["Pt", "2e", 0, 0.5, 0.5], ["Pt", "2h", 0.5, 0.5, 0.3338], ["Pt", "4i", 0, 0.5, 0.1674]], "relaxed_in": "r²SCAN", "starting_structure": "a calculated one from the Alexandria database"}, "ground_state": {"method": "r²SCAN", "program": "dft", "energy_above_hull_meV_per_atom": 0, "magnetic_order": "none"}, "notes_on_the_results": {"notes": ["The free electrons' plasma energy is 4.12 eV (4.2 across c and 4.0 along c). The mean ε₁ first rises through zero at 0.65 eV, but with an ε₂ of 26 that is too damped to count as a plasmon. The lowest zero that is sharp, or has little loss, is the plasmon at 12.39 eV.", "Up to 8 eV, the mean ε₂ of the transitions between bands has local peaks of 24 at 0.8 eV, 37 at 2.6 eV and 19 at 4.3 eV. It is already over 1 at 0.3 eV, the lowest energy that is looked at, so no onset is given. A clear window, in which it stays under 1 just above the plasmon, is looked for only where the plasmon lies under 5 eV.", "Between 0.5 and 5 eV, a small sphere of it in water absorbs with its most prominent peak at 3.64 eV, where its cross-section for each volume is 31 μm² per μm³ and ε is −3.9 + 12i for the polarisation that absorbs most. By 5 eV that cross-section has risen further, to 52. The sphere's plasmon needs ε₁ near −3.5 and a small ε₂.", "From 2.71 eV to 2.83 eV, ε₁ is negative for one polarisation and positive for another, and that is the widest of several such stretches. But to count as hyperbolic it has to be larger in size than ε₂ in both, and no such range is 0.05 eV wide. Within that stretch it comes nearest at 2.77 eV, where ε is −1.6 + 34i across c and 1.8 + 35i along c."]}, "run_times": {"this_property": ["r²SCAN single point with independent-particle optics (12 atoms, 324 k-points, 162-point k-mesh for the optics, 217 bands, k·p interpolation between the k-points): 3.2 min on 4 vCPUs (AMD EPYC)."]}}